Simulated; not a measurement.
{"formula": "CuNbF6", "space_group": "Fm-3m", "property": "band gap", "method": {"name": "HSE06, without phonons or spin–orbit coupling, but for the values that name the coupling", "program": "dft", "known_error": "In our tests on nine compounds of Cu with an early transition metal, HSE06 was usually too wide, by 0.3 eV on average, and in two such oxides of Ag it was within 0.25."}, "structure": {"cell": {"a": 8.13}, "sites": [["Cu", "4a", 0, 0, 0], ["Nb", "4b", 0.5, 0.5, 0.5], ["F", "24e", 0.2643, 0, 0]], "relaxed_in": "r²SCAN", "starting_structure": "a calculated one from the Open Quantum Materials Database"}, "values": {"band_gap_eV": 1.95, "gap_type": "direct", "valence_top_at": "L", "conduction_bottom_at": "L", "least_direct_gap_eV": 1.95, "band_gap_with_spin_orbit_eV": 1.9}, "ground_state": {"method": "r²SCAN", "program": "dft", "energy_above_hull_meV_per_atom": 46, "band_gap_eV": 0.7, "magnetic_order": "none"}, "notes_on_the_results": {"notes": ["The gap with spin–orbit coupling is HSE06's, less the 0.05 eV that the coupling takes from the gap in r²SCAN on this structure."]}, "run_times": {"this_property": ["HSE06 single point with band energies (8 atoms, 5×5×5 k-mesh, bands at 3 k-points): 16 s on 16 vCPUs (AMD EPYC).", "r²SCAN+SOC single point with band energies (8 atoms, 5×5×5 k-mesh, with a search for the band edges over many further k-points): 4 s on 16 vCPUs (AMD EPYC).", "Together these used 5.3 vCPU-minutes.", "Of these, the runs added for a study of the band edges with spin–orbit coupling (methods run: r²SCAN+SOC) used 64 vCPU-seconds.", "A calculation may also rest on runs that weren't added for it."]}}